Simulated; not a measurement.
{"formula": "Rh2O3", "space_group": "R-3c", "property": "the gap and the moments in a hybrid functional", "method": {"name": "a hybrid functional, starting from the crystal as relaxed in r²SCAN", "program": "dft", "settings": {"hybrid": "PBE0"}, "run_in": "PBE0", "as_run": ["The DFT code calculated the crystal as relaxed in r²SCAN, with no atom moved, in PBE0, which has 25% exact exchange at every range, with the rest of exchange and correlation from PBE."], "in_general": "Bands and any moments are made self-consistent in the hybrid from the ground state's magnetic order, with atoms held and without spin–orbit coupling. The less a crystal screens, the more exact exchange it needs. In our tests against 125 nonmagnetic solids' measured gaps, HSE06 was mostly nearer where PBE0 gave under 5 eV, which averaged 0.5 too wide. PBE0 was nearer above. Beyond 6.5 eV both fell short. The DFT code gives the levels and the moments, and our own scripts find the band edges among them."}, "notes": ["The DFT code calculated the crystal as relaxed in r²SCAN, with no atom moved, in PBE0, which has 25% exact exchange at every range, with the rest of exchange and correlation from PBE."], "structure": {"cell": {"a": 5.139, "c": 13.879}, "sites": [["Rh", "12c", 0, 0, 0.151], ["O", "18e", 0.2998, 0, 0.25]], "relaxed_in": "r²SCAN", "starting_structure": "a calculated one from the Materials Project"}, "values": {"band_gap_by_PBE0_in_eV": 3.31}, "notes_on_the_results": {"notes": ["Band gap (PBE0): 3.31 eV, indirect, from Γ to a point near k = (0, 0.43, 0.75). The least direct gap is 3.48 eV, at a point near k = (0, 0.22, 0.27). r²SCAN's own gap is 0.98 eV, from Γ to the zone-boundary point k = (0, 0.5, 1), and its least direct gap is 1.20 eV. Here k is in the reciprocal axes of the conventional cell."]}, "run_times": {"this_calculation": ["PBE0 single point (10 atoms, 196 k-points): 56 s on 16 vCPUs (Intel Xeon).", "PBE0 single point with band energies (10 atoms, 196 k-points, bands at 2 k-points): 51 s on 16 vCPUs (AMD EPYC).", "Together these used 29 vCPU-minutes."]}}